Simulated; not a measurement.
{"formula": "K3NpF6", "space_group": "P2_1/c", "property": "electric field gradients and quadrupole couplings", "method": {"name": "r²SCAN+U (U = 1 eV on Np)", "program": "dft", "known_error": "In our tests on 74 crystals, none a known magnet or with a U, 83 quadrupole couplings lay typically 10% from the measured ones, but small ones can be far off, and in four salts with nearly degenerate d orbitals Fe's Mössbauer splittings were mostly 1.6 to 3 times too large."}, "notes": ["The gradients are for atoms at rest. Vzz is the tensor's principal value of largest size. A coupling is the size of eQVzz/h, for the isotope's tabulated quadrupole moment Q (Stone, IAEA, INDC(NDS)-0833, 2021). A site's number counts its element's sites in the structure's order.", "Spin–orbit coupling is left out, which can move the gradients at and beside Np. In our tests it moved some heavy elements' by next to nothing, and Bi's in Bi₂Se₃ by over half.", "The gradients are those of the magnetic state, whose order, uneven filling of the orbitals or slight distortion can give a site a gradient or an asymmetry that the structure's symmetry forbids. Where it makes a site's atoms differ, the largest is given. An NQR line leaves out the hyperfine field of that order, which would split it.", "The remaining notes are on the crystal's structure and ground state.", "The ground state's moments on neptunium are the spins alone, without the orbital moments that spin–orbit coupling brings. The real moments on neptunium, and their order, may be quite different, or they may vanish.", "With spin–orbit coupling a gap in r²SCAN+U is usually too narrow, so it needn't be nearer the real one than the gap without.", "r²SCAN+U can choose the wrong magnetic order, or give one to a crystal that really has none."], "caution": "Some of these results are doubtful; see the notes after them.", "structure": {"cell": {"a": 6.422, "b": 6.664, "c": 10.912, "beta": 122.73}, "sites": [["K", "2a", 0, 0, 0], ["K", "4e", 0.2107, 0.0576, 0.7387], ["Np", "2d", 0.5, 0, 0.5], ["F", "4e", 0.1539, 0.1835, 0.4411], ["F", "4e", 0.2293, 0.7291, 0.4115], ["F", "4e", 0.4013, 0.074, 0.2665]], "relaxed_in": "r²SCAN+U (U = 1 eV on Np)", "starting_structure": "a calculated one from the Alexandria database"}, "values": {"sites": {"K1": {"Vzz_1e21_V_per_m2": -1.56, "asymmetry": 0.51, "Vzz_axis": "at 19° to its shortest bond (to F)", "isotope": "39K", "quadrupole_coupling_size_MHz": 2.28, "highest_NQR_line_MHz": 1.19}, "K2": {"Vzz_1e21_V_per_m2": 2.0, "asymmetry": 0.74, "Vzz_axis": "at 57° to its shortest bond (to F)", "isotope": "39K", "quadrupole_coupling_size_MHz": 2.92, "highest_NQR_line_MHz": 1.58}, "Np": {"Vzz_1e21_V_per_m2": null}, "F1": {"Vzz_1e21_V_per_m2": -0.98, "asymmetry": 0.62}, "F2": {"Vzz_1e21_V_per_m2": 1.03, "asymmetry": 0.95}, "F3": {"Vzz_1e21_V_per_m2": 0.95, "asymmetry": 0.43}}}, "ground_state": {"method": "r²SCAN+U", "program": "dft", "energy_above_hull_meV_per_atom": 55, "magnetic_order": "ferromagnetic", "kind_of_order_is_decided_in_this_method": false}, "notes_on_the_results": {"notes": ["In 10²¹ V/m², Vzz comes out as −28.4 (asymmetry 0.61) at Np. That isn't given as a value, since the f shell may be partly filled, and this calculation can't be relied on for which of its orbitals are filled.", "Where the asymmetry is near 1, Vzz's sign and axis say little.", "The remaining notes are on the crystal's structure and ground state.", "The magnetic order is undecided, since the lowest states are too close to rank with confidence.", "The gap depends on the order: in r²SCAN+U and on the same k-points, another state, with opposed spins and no net moment, has a gap that is 0.06 eV wider.", "The electrons with a U may settle in several states, and this is the lowest that a search found in this cell."]}, "run_times": {"this_property": ["r²SCAN+U single point with electric field gradients (20 atoms, 96 k-points, spin-polarised): 66 s on 16 vCPUs (Intel Xeon)."]}}